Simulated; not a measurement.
{"series": "Responses to fields and strains: ZrO2 with 2 X on cation sites, 2 Ga on cation sites and 2 anion vacancies, in a cell of 32 formula units, stress-free", "what_changes": "the element X", "about": "These values are gathered from the members' own records, and the series may have further members that aren't given here. A pair of members is compared in the methods that have both. The methods disagree on it if two put it in opposite orders, each by more than any stated margin, and it's otherwise too close to tell if one is within that margin. Signs are counted likewise. A percentage is null where the mean size is within the margin. Agreement between methods doesn't show that they're right.", "quantities": [{"quantity": "the polar phase's mean static permittivity", "methods_and_checks": ["DFT, for one domain at 0 K, from structures that the learned potential PET-MAD proposed. Each functional has its own relaxations. Against measurements, the static permittivity of stress-free cells in r²SCAN+rVV10 had errors of −31 to +145% (8 values) in HfO2 and its alloys and −11 to +27% (6 values) in ZrO2 and its alloys."], "members": [{"member": "La", "note": "In every method the polar cell lies 38 to 40% of the way from the pure phase to the tetragonal phase, so its piezoelectric constants can be far from an undistorted one's. The polar phase's ions don't respond linearly to fields of ±1 MV/cm in r²SCAN+rVV10, so its linear values may hold only for much smaller ones.", "r²SCAN+rVV10": 38.0, "r²SCAN": 34.8, "PBEsol": 40.6, "HSE06": 31.4}, {"member": "Al", "note": "In every method the polar cell lies 31 to 33% of the way from the pure phase to the tetragonal phase, so its piezoelectric constants can be far from an undistorted one's.", "r²SCAN+rVV10": 27.7, "r²SCAN": 27.7, "PBEsol": 29.4, "LDA": 31.7, "HSE06": 26.8}, {"member": "Y", "note": "In r²SCAN and HSE06 the polar cell lies 25 to 26% of the way from the pure phase to the tetragonal phase, so its piezoelectric constants can be far from an undistorted one's. The polar phase's ions don't respond linearly to fields of ±1 MV/cm in r²SCAN+rVV10, so its linear values may hold only for much smaller ones.", "r²SCAN+rVV10": 36.0, "r²SCAN": 33.2, "PBEsol": 32.8, "HSE06": 29.6}, {"member": "Gd", "r²SCAN+rVV10": 32.8, "r²SCAN": 37.6, "PBEsol": 29.4, "HSE06": 35.2}], "agreement": {"margin": 0.3, "all methods": {"on_each_member's_sign": {"agree": 4, "disagree": 0}, "on_each_pair's_order": {"agree": 3, "disagree": 2, "too_close_to_tell": 1}}, "r²SCAN against r²SCAN+rVV10": {"on_each_member's_sign": {"agree": 4, "disagree": 0}, "on_each_pair's_order": {"agree": 4, "disagree": 2}, "mean_difference": -0.3, "mean_absolute_difference_as_percent_of_the_mean_size": 8.0, "mean_absolute_difference_in_changes_between_members_as_percent_of_their_mean_size": 78.6}, "PBEsol against r²SCAN+rVV10": {"on_each_member's_sign": {"agree": 4, "disagree": 0}, "on_each_pair's_order": {"agree": 5, "disagree": 0, "too_close_to_tell": 1}, "mean_difference": -0.575, "mean_absolute_difference_as_percent_of_the_mean_size": 8.1, "mean_absolute_difference_in_changes_between_members_as_percent_of_their_mean_size": 67.2}, "HSE06 against r²SCAN+rVV10": {"on_each_member's_sign": {"agree": 4, "disagree": 0}, "on_each_pair's_order": {"agree": 4, "disagree": 2}, "mean_difference": -2.87, "mean_absolute_difference_as_percent_of_the_mean_size": 12.1, "mean_absolute_difference_in_changes_between_members_as_percent_of_their_mean_size": 95.3}}}, {"quantity": "the polar phase's e33, in C/m²", "methods_and_checks": ["DFT, for one domain at 0 K, from structures that the learned potential PET-MAD proposed. Each functional has its own relaxations. Signs are for an axis along the polarisation, as counted from the fluorite structure. This quantity wasn't checked against measurements in HfO2 or ZrO2."], "members": [{"member": "La", "note": "In every method the polar cell lies 38 to 40% of the way from the pure phase to the tetragonal phase, so its piezoelectric constants can be far from an undistorted one's. The polar phase's ions don't respond linearly to fields of ±1 MV/cm in r²SCAN+rVV10, so its linear values may hold only for much smaller ones.", "r²SCAN": -0.83, "PBEsol": -0.98, "HSE06": -0.86}, {"member": "Al", "note": "In every method the polar cell lies 31 to 33% of the way from the pure phase to the tetragonal phase, so its piezoelectric constants can be far from an undistorted one's.", "r²SCAN": -1.12, "PBEsol": -1.26, "LDA": -1.62, "HSE06": -1.15}, {"member": "Y", "note": "In r²SCAN and HSE06 the polar cell lies 25 to 26% of the way from the pure phase to the tetragonal phase, so its piezoelectric constants can be far from an undistorted one's. The polar phase's ions don't respond linearly to fields of ±1 MV/cm in r²SCAN+rVV10, so its linear values may hold only for much smaller ones.", "r²SCAN": -1.71, "PBEsol": -1.61, "HSE06": -1.28}, {"member": "Gd", "r²SCAN": -0.15, "HSE06": 0.33}]}, {"quantity": "the polar phase's d33 with its plane clamped, in pm/V", "methods_and_checks": ["DFT, for one domain at 0 K, from structures that the learned potential PET-MAD proposed. Each functional has its own relaxations. Signs are for an axis along the polarisation, as counted from the fluorite structure. This quantity wasn't checked against measurements in HfO2 or ZrO2."], "members": [{"member": "La", "note": "In every method the polar cell lies 38 to 40% of the way from the pure phase to the tetragonal phase, so its piezoelectric constants can be far from an undistorted one's. The polar phase's ions don't respond linearly to fields of ±1 MV/cm in r²SCAN+rVV10, so its linear values may hold only for much smaller ones.", "r²SCAN": -1.92, "PBEsol": -2.33, "HSE06": -2.1}, {"member": "Al", "note": "In every method the polar cell lies 31 to 33% of the way from the pure phase to the tetragonal phase, so its piezoelectric constants can be far from an undistorted one's.", "r²SCAN": -3.09, "PBEsol": -3.49, "LDA": -4.23, "HSE06": -3.22}, {"member": "Y", "note": "In r²SCAN and HSE06 the polar cell lies 25 to 26% of the way from the pure phase to the tetragonal phase, so its piezoelectric constants can be far from an undistorted one's. The polar phase's ions don't respond linearly to fields of ±1 MV/cm in r²SCAN+rVV10, so its linear values may hold only for much smaller ones.", "r²SCAN": -5.01, "PBEsol": -4.73, "HSE06": -3.59}, {"member": "Gd", "note": "Its own record lists a doubt. The polar phase's softest strain has a modulus of 24 GPa in r²SCAN+rVV10, 14 GPa in r²SCAN, 38 GPa in PBEsol and 11 GPa in HSE06, so the constants d that involve it are uncertain.", "r²SCAN": 6.3, "PBEsol": -1.92, "HSE06": 9.65}]}, {"quantity": "the tetragonal phase's mean static permittivity", "methods_and_checks": ["DFT, for one domain at 0 K, from structures that the learned potential PET-MAD proposed. Each functional has its own relaxations. Against measurements, the static permittivity of stress-free cells in r²SCAN+rVV10 had errors of −31 to +145% (8 values) in HfO2 and its alloys and −11 to +27% (6 values) in ZrO2 and its alloys."], "members": [{"member": "La", "note": "In every method the tetragonal cell has distorted with the cell's own period, and only 62 to 71% of the Hf and Zr that could have eight bonds keep them. That can halve its permittivity.", "r²SCAN+rVV10": 31.0, "r²SCAN": 31.3, "PBEsol": 33.3, "LDA": 29.8, "HSE06": 29.9}, {"member": "Al", "note": "In every method the tetragonal cell has distorted with the cell's own period, and only 62 to 67% of the Hf and Zr that could have eight bonds keep them. That can halve its permittivity.", "r²SCAN+rVV10": 29.0, "r²SCAN": 29.9, "PBEsol": 30.7, "LDA": 28.6, "HSE06": 29.1}, {"member": "Y", "r²SCAN+rVV10": 30.6, "r²SCAN": 32.0, "PBEsol": 32.9, "LDA": 30.2, "HSE06": 31.2}, {"member": "Gd", "r²SCAN+rVV10": 31.0, "r²SCAN": 32.5, "PBEsol": 33.3, "LDA": 30.5, "HSE06": 31.6}], "agreement": {"margin": 0.3, "all methods": {"on_each_member's_sign": {"agree": 4, "disagree": 0}, "on_each_pair's_order": {"agree": 3, "disagree": 1, "too_close_to_tell": 2}}, "r²SCAN against r²SCAN+rVV10": {"on_each_member's_sign": {"agree": 4, "disagree": 0}, "on_each_pair's_order": {"agree": 4, "disagree": 1, "too_close_to_tell": 1}, "mean_difference": 1.02, "mean_absolute_difference_as_percent_of_the_mean_size": 3.4, "mean_absolute_difference_in_changes_between_members_as_percent_of_their_mean_size": 64.1}, "PBEsol against r²SCAN+rVV10": {"on_each_member's_sign": {"agree": 4, "disagree": 0}, "on_each_pair's_order": {"agree": 5, "disagree": 0, "too_close_to_tell": 1}, "mean_difference": 2.15, "mean_absolute_difference_as_percent_of_the_mean_size": 7.1, "mean_absolute_difference_in_changes_between_members_as_percent_of_their_mean_size": 28.1}, "LDA against r²SCAN+rVV10": {"on_each_member's_sign": {"agree": 4, "disagree": 0}, "on_each_pair's_order": {"agree": 3, "disagree": 1, "too_close_to_tell": 2}, "mean_difference": -0.625, "mean_absolute_difference_as_percent_of_the_mean_size": 2.1, "mean_absolute_difference_in_changes_between_members_as_percent_of_their_mean_size": 39.1}, "HSE06 against r²SCAN+rVV10": {"on_each_member's_sign": {"agree": 4, "disagree": 0}, "on_each_pair's_order": {"agree": 4, "disagree": 1, "too_close_to_tell": 1}, "mean_difference": 0.05, "mean_absolute_difference_as_percent_of_the_mean_size": 2.0, "mean_absolute_difference_in_changes_between_members_as_percent_of_their_mean_size": 87.5}}}, {"quantity": "the monoclinic phase's mean static permittivity", "methods_and_checks": ["DFT, for one domain at 0 K, from structures that the learned potential PET-MAD proposed. Each functional has its own relaxations. Against measurements, the static permittivity of stress-free cells in r²SCAN+rVV10 had errors of −31 to +145% (8 values) in HfO2 and its alloys and −11 to +27% (6 values) in ZrO2 and its alloys."], "members": [{"member": "La", "r²SCAN+rVV10": 22.4, "r²SCAN": 22.1, "PBEsol": 22.0, "LDA": 21.6, "HSE06": 20.4}, {"member": "Al", "r²SCAN+rVV10": 18.8, "r²SCAN": 19.2, "PBEsol": 19.6, "LDA": 18.5, "HSE06": 18.9}, {"member": "Y", "r²SCAN+rVV10": 19.3, "r²SCAN": 19.5, "PBEsol": 19.9, "LDA": 19.1, "HSE06": 18.7}, {"member": "Gd", "r²SCAN+rVV10": 20.3, "r²SCAN": 20.3, "PBEsol": 20.6, "LDA": 19.9, "HSE06": 19.3}], "agreement": {"margin": 0.2, "all methods": {"on_each_member's_sign": {"agree": 4, "disagree": 0}, "on_each_pair's_order": {"agree": 5, "disagree": 0, "too_close_to_tell": 1}}, "r²SCAN against r²SCAN+rVV10": {"on_each_member's_sign": {"agree": 4, "disagree": 0}, "on_each_pair's_order": {"agree": 6, "disagree": 0}, "mean_difference": 0.075, "mean_absolute_difference_as_percent_of_the_mean_size": 1.1, "mean_absolute_difference_in_changes_between_members_as_percent_of_their_mean_size": 19.5}, "PBEsol against r²SCAN+rVV10": {"on_each_member's_sign": {"agree": 4, "disagree": 0}, "on_each_pair's_order": {"agree": 6, "disagree": 0}, "mean_difference": 0.325, "mean_absolute_difference_as_percent_of_the_mean_size": 2.6, "mean_absolute_difference_in_changes_between_members_as_percent_of_their_mean_size": 33.1}, "LDA against r²SCAN+rVV10": {"on_each_member's_sign": {"agree": 4, "disagree": 0}, "on_each_pair's_order": {"agree": 6, "disagree": 0}, "mean_difference": -0.425, "mean_absolute_difference_as_percent_of_the_mean_size": 2.1, "mean_absolute_difference_in_changes_between_members_as_percent_of_their_mean_size": 16.1}, "HSE06 against r²SCAN+rVV10": {"on_each_member's_sign": {"agree": 4, "disagree": 0}, "on_each_pair's_order": {"agree": 5, "disagree": 0, "too_close_to_tell": 1}, "mean_difference": -0.875, "mean_absolute_difference_as_percent_of_the_mean_size": 4.6, "mean_absolute_difference_in_changes_between_members_as_percent_of_their_mean_size": 56.8}}}]}